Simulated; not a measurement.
{"formula": "C12H9Br2IN2Zn", "space_group": "P-1", "property": "Bader charges", "method": {"name": "r²SCAN+rVV10, with Bader's analysis of the density", "program": "our DFT code", "known_error": "In our tests on over 100 crystals, our DFT code's and VASP's mean charges of an element differed by 0.01 e in the median, and by about 0.3 e at most, in perchlorates, where our DFT code's match a calculation with all the electrons."}, "notes": ["Sites are numbered by element in the order of the structure's list, and are given only where an element's atoms differ by 0.05 e or more.", "A Bader charge is not an oxidation state: in a salt it's usually smaller, and in an alloy it also counts how the atoms share the space.", "Our own script averages the atoms' charges, and gives any maximum of the density on a bond between two like atoms of a non-metal or metalloid to those atoms.", "The values leave out spin–orbit coupling."], "caution": "The crystal's structure or ground state is in some doubt; see the notes after the results.", "structure": {"cell": {"a": 7.586, "b": 8.748, "c": 11.159, "alpha": 88.18, "beta": 71.34, "gamma": 86.34}, "sites": [["N", "2i", 0.0469, 0.0269, 0.2383], ["N", "2i", 0.2498, 0.9429, 0.0027], ["H", "2i", 0.0354, 0.4418, 0.3491], ["H", "2i", 0.1379, 0.0216, 0.5875], ["H", "2i", 0.1564, 0.7549, 0.5068], ["H", "2i", 0.2339, 0.3649, 0.1336], ["H", "2i", 0.2652, 0.6579, 0.9329], ["H", "2i", 0.3554, 0.1612, 0.9744], ["H", "2i", 0.4021, -0.0046, 0.4135], ["H", "2i", 0.4365, 0.1085, 0.7933], ["H", "2i", 0.4264, 0.5536, 0.7217], ["Zn", "2i", 0.1022, 0.815, 0.1576], ["C", "2i", 0.0378, 0.3252, 0.3186], ["C", "2i", 0.0588, 0.9319, 0.6458], ["C", "2i", 0.0681, 0.7836, 0.6019], ["C", "2i", 0.1499, 0.2827, 0.1982], ["C", "2i", 0.1511, 0.1324, 0.161], ["C", "2i", 0.2633, 0.0806, 0.0359], ["C", "2i", 0.3402, 0.7334, 0.8573], ["C", "2i", 0.3443, 0.8892, 0.8802], ["C", "2i", 0.4363, 0.9864, 0.7808], ["C", "2i", 0.4306, 0.6744, 0.7379], ["C", "2i", 0.4736, 0.2286, 0.3589], ["C", "2i", 0.472, 0.0727, 0.3378], ["I", "2i", 0.3331, 0.311, 0.5413], ["Br", "2i", 0.1203, 0.3432, 0.8677], ["Br", "2i", 0.3135, 0.6736, 0.2396]], "relaxed_in": "r²SCAN+rVV10", "starting_structure": "a measured one from the Crystallography Open Database"}, "values": {"mean_charges_e": {"N": -1.35, "H": 0.1, "Zn": 1.1, "C": 0.15, "I": 0.14, "Br": -0.61}, "charges_of_unlike_sites_e": {"H1": 0.11, "H2": 0.09, "H3": 0.11, "H4": 0.11, "H5": 0.09, "H6": 0.12, "H7": 0.06, "H8": 0.11, "H9": 0.1, "C1": 0.0, "C2": 0.54, "C3": -0.02, "C4": 0.01, "C5": 0.52, "C6": 0.68, "C7": -0.02, "C8": 0.38, "C9": -0.04, "C10": 0.02, "C11": -0.28, "C12": 0.0}, "mean_basin_volumes_Å3": {"N": 13.8, "H": 6.2, "Zn": 12.8, "C": 10.5, "I": 44.2, "Br": 39.4}}, "ground_state": {"method": "r²SCAN+rVV10", "program": "our DFT code", "energy_above_hull_meV_per_atom": 246, "magnetic_order": "none"}, "notes_on_the_results": {"notes": ["The remaining notes are on the crystal's structure and ground state.", "In our tests on crystals of molecules, so narrow a gap in r²SCAN+rVV10 was typically 25 to 40% narrower than HSE06's, which may itself be too narrow."]}, "run_times": {"this_property": ["Our DFT code, r²SCAN+rVV10 single point with Bader charges (54 atoms, 60 k-points): 69 s on 16 vCPUs (Intel Xeon)."]}}